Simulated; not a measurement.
{"film": "amorphous In–Ga–Zn oxide (In:Ga:Zn = 1:2:1)", "defect": "one H in an oxygen vacancy", "method": "Plane-wave PAW DFT in VASP 6.6.1, with the potentials In_d, Ga_d_GW, Zn, O and H, at 450 eV, in a periodic amorphous cell of about 72 metal atoms, made self-consistent at the one k-point (¼, ¼, ¼). Each run begins with a rough one in PBEsol, which in a charged cell gives a BRMIX warning, as it starts from neutral atoms. Every run is a single point at a structure that r²SCAN relaxed in our DFT code, in a cell that a learned potential had quenched. A defect's structure is a minimum from a search about one site. It needn't be the lowest there, nor its charge the stable one. The cell has one defect for about 100 O, and a uniform background cancels any charge. Its O are matched to the perfect film's by the least movement, which also names any vacant site, and a distance from the defect is from the nearest of that site and its H. r²SCAN and LAK are meta-GGAs, and HSE06 is a screened hybrid. A shift is a core electron's binding energy, as XPS sees it, less its element's mean in the perfect cell. An initial-state shift has no hole, and is that of the depth of r²SCAN's 1s level, for the metals too. A shift with the hole comes from the cost in total energy of taking an electron from one atom's O 1s, In 3d, Ga 2p or Zn 2p shell and out of the cell, while the valence electrons relax, without spin, and the atoms and the other core electrons are held. That cost less the 1s level's depth is set against its mean over eight O, or two atoms of that metal, drawn at random from the perfect cell, and the difference is added to the initial-state shift. A defect's cell is aligned with the perfect one on the levels of the half of the atoms that lie furthest from the defect. The atoms described are any hydroxyl's O, the nearest metal to any H on metal and, where electrons are trapped, the nearby metal or pair of metals whose spheres gain most s electrons in r²SCAN. Beside an H, those must also match the metals that hold the electrons in our DFT code. If that leaves no O or no metal, the most changed one is added, which is that within 4 Å whose 1s level the defect moves most, up or down. In, Ga and Zn count as bonded to O within 2.65, 2.35 and 2.5 Å, and to H within 2.45, 2.2 and 2.25, and H to O within 1.3.", "film's_making": "The film is modelled by 8 cubic, periodic and stoichiometric cells of 171 atoms, with no surface and no hydrogen of their own. A learned potential cooled each from a melt, at 10 K/ps from 1,900 to 700 K, at no pressure. r²SCAN relaxed the cells to zero pressure, though a cube keeps a shear stress of about 1 GPa, and aged them: it put a vacancy (neutral, and +2) or a proton at each O, or a hydride beside each metal atom, relaxed, undid that and relaxed again, and kept any form that was over 0.04 eV lower with no O–O or metal–metal bond. A wider search can still find lower ones. A sputtered or ALD film isn't made so, and its structure may differ.", "known_errors": "An initial-state shift can have the wrong sign beside a defect: in our first 450 or so defects, r²SCAN's hole added 0.4 to 1.0 eV at a hydroxyl, and took 0.3 to 1.0 eV from a metal with trapped electrons, 0.2 ± 0.1 from a hydride's metal and 0.1 ± 0.2 from an O beside a vacancy. Beside a charged defect that was alone, with no free carriers, the shifts would be roughly 0.2 eV higher for each positive charge and lower for each negative one, which can be 100% of them, and that isn't added. The few drawn atoms leave the zero of the shifts with a hole unsure by about 0.04 eV, or 8% of a shift of 0.5 eV. In five defects' cells, a cutoff of 600 eV or four k-points moved r²SCAN's shifts by at most 0.01 eV, or 2% of their mean size. Between gases, such shifts were within about 5% of those of PySCF with all electrons, though each metal had only two or three gases. No larger cell was tried, and no second code has repeated a film.", "lab_check": "Against hydroxyls' measured O 1s shifts in eight crystalline hydroxides and oxyhydroxides, r²SCAN's were 14% (0.16 eV) off on average, mostly too small, which passes our bar of 25%. LAK's and HSE06's were 12% off. In amorphous InGaZnO₄, ZnGa₂O₄ and ZnAl₂O₄, seven separations of O 1s from a metal's line, less the same in that metal's own oxide, were 92% (0.23 eV) off in r²SCAN, which misses that bar, though the sources themselves scatter by 0.1 to 0.3 eV. The shifts of metal–metal bonds in GaSe and InSe had the right sign and were 33% too small, but are too few for a test. No shift at a vacancy or a hydride was checked.", "series": "XPS shifts: single H atoms in oxygen vacancies in amorphous In–Ga–Zn oxide (In:Ga:Zn = 1:2:1)", "cell": {"name": "cell 2, site 126", "atoms_with_no_defect": "In18 Ga36 Zn18 O99", "side_Å": 12.88, "film's_density_g/cm³": 5.66}, "charge": "+1", "hydrogen_is": "H on metal", "metals_about_the_vacant_site_in_the_perfect_film": "In2Ga", "atoms_within_4_Å_of_the_defect_or_described_below,_by_their_numbers_in_this_cell,_xyz_in_Å": "the vacant site: -0.33 0.13 -0.40; H 170: 0.00 0.00 0.00; In 11: 0.14 -1.79 -0.54; In 12: -0.03 1.99 0.61; O 162: -1.90 -2.04 -1.02; O 117: 1.90 1.98 -0.39; O 79: 2.16 -1.78 0.26; In 16: 2.64 0.24 0.93; O 130: -0.90 2.81 -1.16; O 83: 1.46 1.49 2.14; Ga 38: -2.26 1.88 -1.88; O 109: -1.72 1.72 1.82; O 151: -1.43 0.97 -3.34; Zn 65: 1.88 1.61 -2.29; O 133: -3.42 0.43 -1.85; O 169: 1.72 -0.06 -3.19; O 155: 0.33 -2.61 -2.48; O 136: 0.00 -3.56 0.62; Zn 63: -3.62 -1.38 -0.54; O 125: 3.91 -0.06 -0.81; O 142: -4.13 0.12 0.83", "atoms": [{"line": "O 1s of atom 130", "is": "the most changed O within 4 Å", "neighbours_(and_how_many_O_each_metal_has)": "Ga at 1.79 Å (4 O), Zn at 1.92 Å (4 O), In at 2.13 Å (5 O)", "from_the_defect_Å": 2.84, "in_the_perfect_film": "Ga at 1.83 Å (4 O), Zn at 1.92 Å (5 O), In at 2.16 Å (6 O)", "moved_from_there_Å": 0.2, "initial-state_shift_in_r²SCAN_eV": 0.25, "of_which_the_change_from_the_perfect_film_eV": 0.76, "shift_with_the_hole_eV": {"r²SCAN": 0.3, "LAK": 0.31, "HSE06": 0.31}}, {"line": "In 3d of atom 11", "is": "the nearest metal to an H on metal", "neighbours": "O at 2.11, 2.11, 2.13 and 2.17 Å; H at 1.88 Å; nearest metal Ga at 3.06 Å", "from_the_defect_Å": 1.88, "in_the_perfect_film": "O at 2.06, 2.10, 2.11, 2.15 and 2.16 Å; nearest metal Ga at 3.08 Å", "moved_from_there_Å": 0.1, "initial-state_shift_in_r²SCAN_eV": 0.26, "of_which_the_change_from_the_perfect_film_eV": 0.43, "shift_with_the_hole_eV": {"r²SCAN": 0.11, "LAK": 0.08, "HSE06": 0.12}}], "other_atoms_within_4_Å": {"columns": "the atom (and its neighbours), its distance from the defect in Å, its initial-state shift in r²SCAN, and the change in that from the perfect film, in eV", "rows": ["In 12 (5 O and 1 H, was 6 O) 2.08 -0.07 0.67", "O 162 (InGaZn) 2.75 -0.32 0.12", "O 117 (In2GaZn) 2.77 0.61 0.21", "O 79 (In2Ga) 2.81 0.47 0.07", "In 16 (5 O) 2.81 0.50 0.15", "O 83 (In2Ga) 2.99 -0.21 0.16", "Ga 38 (4 O) 2.99 0.48 0.43", "O 109 (In2Ga) 3.04 -0.06 0.27", "O 151 (InGa2, was In2Ga2) 3.24 0.29 -0.40", "Zn 65 (4 O) 3.26 -0.21 0.00", "O 133 (In2GaZn) 3.42 -0.13 -0.28", "O 169 (InGaZn) 3.47 -0.25 0.13", "O 155 (In2GaZn) 3.50 0.03 0.02", "O 136 (In2Ga) 3.62 0.40 -0.08", "Zn 63 (5 O) 3.62 -0.10 -0.09", "O 125 (InGa2) 4.00 0.07 0.09", "O 142 (In2GaZn) 4.00 0.02 -0.03"]}, "initial-state_shifts_in_r²SCAN_of_the_cell's_98_O": {"mean_change_from_the_perfect_film_of_the_13_within_4_Å_eV": 0.08, "greatest_eV": {"here": 0.74, "at_the_same_sites_in_the_perfect_film": 0.82}, "number_over_+0.8_eV": {"here": 0, "at_the_same_sites_in_the_perfect_film": 1}}, "rough_addition_to_the_shifts_beside_the_defect_if_it_were_alone,_with_no_background_or_free_carriers,_as_a_point_charge_in_the_film's_calculated_static_permittivity_eV": 0.21, "mean_seconds_for_one_hole_on_16_vCPUs,_with_the_last_two_starting_from_r²SCAN's_orbitals": {"the start in PBEsol": 172, "r²SCAN": 342, "LAK": 319, "HSE06": 2253}, "run_times": ["r²SCAN ground state, with core levels and field gradients, in VASP, 2 runs (171 atoms): 609 to 745 s each on 16 vCPUs (AMD EPYC).", "single points with a core hole in r²SCAN, then LAK, then HSE06, in VASP, 2 runs (171 atoms): 3,018 to 3,156 s each on 16 vCPUs (Intel Xeon).", "LAK ground state, with core levels and field gradients, in VASP (171 atoms): 1,018 s on 16 vCPUs (AMD EPYC).", "HSE06 ground state, with core levels and field gradients, in VASP (171 atoms): 3,249 s on 16 vCPUs (Intel Xeon)."]}